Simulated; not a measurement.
{"formula": "MgCo6Ge6", "space_group": "Immm", "property": "electric field gradients and quadrupole couplings", "method": {"name": "r²SCAN", "program": "dft", "known_error": "In our tests on 74 crystals, 83 quadrupole couplings of various elements lay typically 10% from the measured ones, and within 25% four times in five, though small ones can be far off."}, "notes": ["The gradients are for atoms at rest. Vzz is the tensor's principal value of largest size. A coupling is the size of eQVzz/h, for the isotope's tabulated quadrupole moment Q (Stone, IAEA, INDC(NDS)-0833, 2021). A site's number counts its element's sites in the structure's order.", "The remaining notes are on the crystal's structure and ground state.", "r²SCAN puts the magnetic metals Cr, Fe and Co too low in energy beside many of their compounds, so one that has been made can seem unstable, most of all where that element is among its competing phases."], "caution": "Some of these results are doubtful; see the notes after them.", "structure": {"cell": {"a": 5.024, "b": 7.615, "c": 8.691}, "sites": [["Mg", "2a", 0, 0, 0], ["Co", "4h", 0, 0.2472, 0.5], ["Co", "8k", 0.25, 0.25, 0.25], ["Ge", "4g", 0, 0.3375, 0], ["Ge", "4i", 0, 0, 0.3331], ["Ge", "4j", 0.5, 0, 0.1661]], "relaxed_in": "r²SCAN", "starting_structure": "a calculated one from the Alexandria database"}, "values": {"sites": {"Mg": {"Vzz_1e21_V_per_m2": -1.1, "asymmetry": 0.01, "isotope": "25Mg", "quadrupole_coupling_size_MHz": 5.31, "highest_NQR_line_MHz": 1.59}, "Co1": {"Vzz_1e21_V_per_m2": -2.46, "asymmetry": 0.54, "Vzz_axis": "along c", "isotope": "59Co", "quadrupole_coupling_size_MHz": 24.9, "highest_NQR_line_MHz": 5.18}, "Co2": {"Vzz_1e21_V_per_m2": -2.52, "asymmetry": 0.65, "Vzz_axis": "at 46° to its shortest bond (to Ge)", "isotope": "59Co", "quadrupole_coupling_size_MHz": 25.6, "highest_NQR_line_MHz": 5.25}, "Ge1": {"Vzz_1e21_V_per_m2": -6.05, "asymmetry": 0.05, "isotope": "73Ge", "quadrupole_coupling_size_MHz": 28.7, "highest_NQR_line_MHz": 4.78}, "Ge2": {"Vzz_1e21_V_per_m2": -15.2, "asymmetry": 0.29, "isotope": "73Ge", "quadrupole_coupling_size_MHz": 72.3, "highest_NQR_line_MHz": 12.0}, "Ge3": {"Vzz_1e21_V_per_m2": -14.5, "asymmetry": 0.27, "isotope": "73Ge", "quadrupole_coupling_size_MHz": 68.9, "highest_NQR_line_MHz": 11.4}}}, "ground_state": {"method": "r²SCAN", "program": "dft", "energy_above_hull_meV_per_atom": 52, "magnetic_order": "none"}, "notes_on_the_results": {"notes": ["By Löwdin's projections, Co1's d orbitals hold 8.02 electrons, and dxy + dx²−y² − (dxz + dyz)/2 − dz² is +0.08, with z along the axis of Vzz; Co2's d orbitals hold 8.02 electrons, and dxy + dx²−y² − (dxz + dyz)/2 − dz² is +0.07, with z along the axis of Vzz. These counts move charge from anions to cations, so they compare only between sites with like neighbours, and to about 0.03 electron. A positive imbalance makes Vzz more positive, but uneven p orbitals, which aren't counted, often outweigh it.", "At Mg, Ge1, Ge2 and Ge3, a coarser mesh of k-points may change the gradient by up to a quarter, or by 0.04 × 10²¹ V/m² where it is small."]}, "run_times": {"this_property": ["r²SCAN single point with electric field gradients, 2 runs (13 atoms): 15 s (1,215 k-points) and 18 s (576 k-points) on 16 vCPUs.", "r²SCAN single point (13 atoms, 576 k-points): 12 s on 16 vCPUs (AMD EPYC).", "Together these used 12 vCPU-minutes."]}}